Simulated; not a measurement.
{"material": "amorphous SiO₂/largely crystalline HfO₂ with an oxide layer of 75% Zr and 25% Ca", "family": "dipole layers between amorphous silica and largely crystalline hafnia", "design": {"dopant": "Zr", "codopant": "Ca", "share": 25}, "added_cations_1e14_per_cm2": {"Ca": 1.81, "Zr": 5.44}, "method": "Learned potentials made this structure. NEP89 quenched the two films, and PET-MAD relaxed them, and then, with every mass set to 25 u, melted the middle of the stack at 5000 K, held it at 3200 K for 4.5 ps, cooled it to 1400 K in 9 ps and then to 100 K, and relaxed it. r²SCAN at 500 eV (PAW, Γ point, dipole correction) then relaxed it for up to 12 steps, towards 0.12 eV/Å. Atoms tagged 0 stayed where the potentials put them, and those tagged 2 moved as one body. The undoped stacks' and crystalline oxides' values were calculated beforehand in the DFT code, with the same PAW files. A threshold shift is the vacuum step of a blank, which is the same stack with a layer of HfO₂, less this stack's.", "check_against_measurements": "This method missed its check: for six elements, differences between mean shifts were 0.32 V off, where 0.25 was allowed and predicting no change gives 0.44. That supports a large change's direction, and not its size. The other quantities are unchecked. No measured shift was compared for Ca. No measured shift was compared for Zr.", "limits": "There is no silicon channel, gate metal or fixed charge, and the layer was put at the interface by hand. The potentials have no explicit long-range electrostatics. PET-MAD's energies favour large dipoles more than r²SCAN's do, so it probably exaggerates differences between layers. The slab's free faces can set its gap. The melt's height is fixed by an assumed volume for each oxide, which the added thickness mostly repeats.", "note": "This is one small glass. Its step scatters from glass to glass by 0.6 to 1.2 V, depending on the layer, so only the mean of many is a prediction. A state's shares are as the DFT code divides it among the atoms, and another division would give other shares.", "zero_of_the_shifts": "The blank only adds HfO₂ to HfO₂, which should shift nothing, yet its vacuum step lies 0.26 ± 0.05 V from that of the stack with no layer, for an unknown cause. So the zero of these shifts is unsure by about that much, and those from the blank were mostly more negative than the measured ones.", "threshold_shift_of_all_cells_V": {"mean": -0.308, "standard_error": 0.065, "cells": 126, "mean_from_the_stack_with_no_layer": -0.053}, "r2SCAN": {"vacuum_step_hafnia_less_silica_eV": -1.017, "slab_gap_eV": 4.088, "highest_filled_state_shares": {"O": 0.95, "Si": 0.0, "Hf": 0.04, "Zr": 0.01, "Ca": 0.0}, "lowest_empty_state_shares": {"O": 0.38, "Si": 0.0, "Hf": 0.29, "Zr": 0.32, "Ca": 0.01}, "threshold_shift_V": -0.591, "largest_force_left_eV_per_angstrom": 0.107, "dopants": {"Ca": {"effective_coordination_number": 5.92, "oxygen_bond_angstrom": 2.384, "share_of_its_oxygens_on_Si": 0.46, "share_of_its_oxygens_on_Hf": 0.62}, "Zr": {"effective_coordination_number": 5.42, "oxygen_bond_angstrom": 2.075, "share_of_its_oxygens_on_Si": 0.32, "share_of_its_oxygens_on_Hf": 0.71}}, "Si_O_Si_bridges": 42, "oxygens_on_one_Si": 12, "O_O_bonds": 0}, "structure_from_the_learned_potentials": {"cell_angstrom": [10.5, 10.5, 29.0], "elements": "O O O Si O Si O Si O O O Si Si O Si O Si O O Si O O O Si Si O O O Si Si O Si O Si O Si O Si O Si O O Si O Si O O O O Si O O O O O O O O O O Si O Si O Si O O O O O Si O Hf Hf O Hf O O O O O O Hf O Hf Hf O Hf O Hf O O O O O Hf Hf Hf O O Hf O Hf O O O O Hf Hf O O O Hf O O O Hf O O Hf O O O Hf O O O O O O Hf O Hf O O O Hf O O Hf O O Hf O Zr O Zr O Zr Ca O O O O O O O Ca Zr O Zr Zr O O O O", "tags": "1110100110100011111010010000001110010101011001001011010100111100100011102221121221221211112211121112121211212121221211222122212121112122121212211111111111111111111111", "positions_angstrom": [[2.69, 5.995, 10.085], [3.532, 0.69, 12.287], [4.575, 0.364, 9.895], [3.048, 6.274, 8.529], [7.167, 4.974, 12.195], [3.704, 4.766, 6.063], [3.866, 1.414, 7.574], [3.522, 10.25, 10.959], [1.732, 4.819, 15.482], [5.513, 8.206, 5.449], [7.483, 4.118, 15.546], [8.765, 9.824, 6.381], [5.03, 0.634, 8.391], [2.208, 0.648, 5.625], [1.806, 8.724, 16.404], [4.102, 8.83, 11.493], [5.653, 7.254, 9.075], [6.484, 9.577, 12.516], [8.383, 1.693, 9.932], [8.962, 6.721, 6.573], [5.725, 7.017, 12.377], [8.94, 5.704, 7.852], [10.147, 10.12, 5.537], [10.089, 7.746, 11.387], [7.987, 1.631, 8.368], [7.657, 6.452, 5.602], [0.04, 3.918, 9.01], [5.44, 9.821, 7.499], [5.764, 9.775, 5.892], [8.961, 4.293, 8.649], [2.147, 10.056, 10.143], [5.69, 8.523, 11.648], [2.007, 3.77, 10.975], [3.611, 1.467, 5.973], [2.461, 5.691, 5.46], [5.766, 5.598, 11.548], [8.666, 0.412, 7.571], [9.539, 1.021, 10.832], [1.766, 6.825, 7.707], [0.838, 9.545, 9.311], [6.324, 6.992, 7.646], [8.024, 4.406, 9.926], [2.824, 5.101, 11.402], [6.371, 1.542, 8.441], [6.106, 6.777, 6.041], [9.168, 8.814, 12.159], [8.414, 3.063, 7.719], [5.112, 5.533, 5.637], [2.725, 1.689, 14.515], [1.471, 6.856, 6.098], [6.249, 8.364, 10.098], [10.049, 10.342, 9.854], [4.819, 0.511, 5.297], [9.933, 4.272, 11.677], [8.879, 8.308, 6.978], [4.413, 4.711, 11.787], [3.632, 4.993, 7.684], [3.628, 3.132, 5.651], [4.623, 10.227, 14.702], [0.352, 1.964, 10.87], [4.021, 0.939, 13.827], [5.777, 5.877, 9.963], [1.202, 9.896, 6.043], [1.726, 8.403, 5.564], [8.558, 5.067, 11.287], [1.096, 9.805, 7.648], [4.09, 7.516, 8.727], [7.354, 10.024, 5.565], [0.417, 8.089, 9.987], [2.298, 5.482, 12.867], [0.458, 3.519, 10.586], [10.402, 6.494, 5.831], [4.141, 9.411, 23.269], [9.398, 9.406, 23.281], [5.288, 0.658, 23.703], [7.62, 4.518, 17.551], [0.437, 8.214, 17.106], [0.362, 2.406, 21.885], [4.857, 7.702, 16.541], [5.613, 5.91, 21.884], [5.284, 4.161, 23.698], [1.765, 9.869, 15.314], [4.137, 5.908, 23.269], [8.144, 2.406, 21.698], [3.404, 9.39, 19.606], [1.479, 0.658, 22.167], [9.344, 0.263, 19.695], [3.604, 5.999, 16.412], [7.368, 6.557, 17.261], [5.602, 2.172, 18.828], [0.364, 9.408, 21.886], [8.139, 5.91, 21.698], [9.138, 8.343, 18.717], [2.2, 5.474, 17.914], [5.813, 3.469, 17.299], [1.474, 7.657, 22.163], [6.249, 2.511, 15.543], [0.32, 9.403, 18.993], [0.274, 0.265, 17.429], [2.848, 0.663, 23.642], [7.635, 9.541, 19.434], [0.041, 7.653, 23.696], [5.738, 7.287, 18.465], [5.283, 7.659, 23.7], [9.437, 9.708, 15.221], [5.062, 2.231, 13.936], [8.102, 0.659, 23.66], [8.913, 8.091, 16.498], [4.138, 2.408, 23.271], [6.866, 0.912, 19.974], [2.887, 5.905, 21.68], [0.18, 2.738, 18.945], [1.475, 4.156, 22.164], [2.893, 9.419, 21.681], [9.657, 6.754, 15.104], [5.619, 9.411, 21.89], [8.879, 2.232, 19.641], [1.783, 4.183, 20.128], [2.844, 4.16, 23.637], [9.396, 2.404, 23.281], [0.359, 5.905, 21.881], [6.881, 7.746, 20.057], [8.098, 7.659, 23.654], [6.729, 4.159, 22.18], [0.041, 4.155, 23.699], [7.251, 3.69, 19.539], [2.891, 2.406, 21.68], [0.125, 2.383, 15.953], [2.845, 7.66, 23.632], [2.629, 9.334, 17.703], [0.792, 4.024, 17.314], [7.189, 8.478, 15.16], [9.393, 5.904, 23.28], [4.043, 0.903, 19.402], [8.098, 4.158, 23.654], [8.148, 9.416, 21.699], [2.41, 2.281, 19.557], [0.045, 0.655, 23.701], [4.105, 7.456, 19.715], [6.733, 0.66, 22.184], [5.544, 1.091, 16.941], [5.618, 2.408, 21.89], [6.728, 7.659, 22.181], [4.746, 5.602, 18.085], [8.238, 9.925, 13.486], [2.425, 2.525, 17.53], [3.331, 5.414, 19.62], [8.993, 0.878, 12.331], [1.714, 1.183, 16.186], [3.302, 3.81, 13.968], [7.792, 9.873, 17.307], [8.17, 2.208, 17.702], [0.59, 7.25, 12.544], [8.995, 6.577, 11.019], [5.562, 9.322, 18.451], [7.558, 1.053, 14.987], [9.571, 4.826, 17.555], [6.697, 6.21, 14.746], [9.092, 0.919, 16.407], [4.187, 3.508, 19.567], [0.934, 6.396, 14.292], [5.8, 9.623, 16.257], [1.598, 8.162, 19.956], [1.628, 0.414, 20.012], [4.695, 5.084, 15.11], [2.316, 7.409, 15.537]]}, "structure_after_r2SCAN": {"cell_angstrom": [10.5, 10.5, 29.0], "elements": "O O O Si O Si O Si O O O Si Si O Si O Si O O Si O O O Si Si O O O Si Si O Si O Si O Si O Si O Si O O Si O Si O O O O Si O O O O O O O O O O Si O Si O Si O O O O O Si O Hf Hf O Hf O O O O O O Hf O Hf Hf O Hf O Hf O O O O O Hf Hf Hf O O Hf O Hf O O O O Hf Hf O O O Hf O O O Hf O O Hf O O O Hf O O O O O O Hf O Hf O O O Hf O O Hf O O Hf O Zr O Zr O Zr Ca O O O O O O O Ca Zr O Zr Zr O O O O", "tags": "1110100110100011111010010000001110010101011001001011010100111100100011102221121221221211112211121112121211212121221211222122212121112122121212211111111111111111111111", "positions_angstrom": [[2.667, 5.997, 10.062], [3.488, 0.604, 12.174], [4.566, 0.285, 9.862], [3.048, 6.274, 8.529], [7.172, 4.923, 12.174], [3.704, 4.766, 6.063], [3.866, 1.414, 7.574], [3.503, 10.135, 10.887], [1.741, 4.727, 15.251], [5.513, 8.206, 5.449], [7.613, 4.029, 15.311], [8.765, 9.824, 6.381], [5.03, 0.634, 8.391], [2.208, 0.648, 5.625], [1.89, 8.652, 16.079], [4.086, 8.724, 11.43], [5.653, 7.239, 9.063], [6.442, 9.578, 12.429], [8.409, 1.676, 9.919], [8.962, 6.721, 6.573], [5.749, 6.97, 12.316], [8.94, 5.704, 7.852], [10.147, 10.12, 5.537], [10.057, 7.671, 11.244], [7.987, 1.631, 8.368], [7.657, 6.452, 5.602], [0.04, 3.918, 9.01], [5.44, 9.821, 7.499], [5.764, 9.775, 5.892], [8.961, 4.293, 8.649], [2.128, 9.928, 10.101], [5.682, 8.478, 11.598], [2.037, 3.734, 10.917], [3.611, 1.467, 5.973], [2.461, 5.691, 5.46], [5.784, 5.551, 11.492], [8.666, 0.412, 7.571], [9.573, 0.992, 10.796], [1.766, 6.825, 7.707], [0.812, 9.488, 9.265], [6.324, 6.992, 7.646], [8.015, 4.334, 9.922], [2.856, 5.064, 11.328], [6.371, 1.542, 8.441], [6.106, 6.777, 6.041], [9.132, 8.757, 11.964], [8.414, 3.063, 7.719], [5.112, 5.533, 5.637], [2.794, 1.657, 14.355], [1.471, 6.856, 6.098], [6.272, 8.342, 10.064], [10.059, 10.313, 9.821], [4.819, 0.511, 5.297], [9.952, 4.223, 11.666], [8.879, 8.308, 6.978], [4.439, 4.65, 11.69], [3.632, 4.993, 7.684], [3.628, 3.132, 5.651], [4.628, 10.147, 14.53], [0.389, 1.93, 10.818], [4.058, 0.874, 13.666], [5.796, 5.845, 9.914], [1.202, 9.896, 6.043], [1.726, 8.403, 5.564], [8.566, 4.993, 11.272], [1.096, 9.805, 7.648], [4.09, 7.516, 8.727], [7.354, 10.024, 5.565], [0.344, 8.015, 9.834], [2.353, 5.471, 12.776], [0.479, 3.488, 10.559], [10.402, 6.494, 5.831], [4.246, 9.289, 22.939], [9.503, 9.284, 22.952], [5.393, 0.536, 23.373], [7.723, 4.444, 17.309], [0.536, 8.106, 16.787], [0.466, 2.284, 21.555], [4.936, 7.625, 16.256], [5.718, 5.788, 21.554], [5.389, 4.039, 23.369], [1.799, 9.804, 14.999], [4.242, 5.785, 22.939], [8.249, 2.284, 21.368], [3.509, 9.296, 19.29], [1.584, 0.536, 21.837], [9.447, 0.156, 19.409], [3.706, 5.947, 16.128], [7.451, 6.476, 16.98], [5.706, 2.096, 18.558], [0.469, 9.286, 21.556], [8.244, 5.788, 21.368], [9.238, 8.231, 18.427], [2.299, 5.434, 17.62], [5.914, 3.41, 17.047], [1.578, 7.535, 21.833], [6.328, 2.466, 15.304], [0.422, 9.287, 18.698], [0.325, 0.147, 17.152], [2.952, 0.541, 23.312], [7.739, 9.436, 19.142], [0.146, 7.53, 23.367], [5.816, 7.202, 18.167], [5.388, 7.536, 23.37], [9.51, 9.63, 14.986], [5.117, 2.144, 13.712], [8.207, 0.536, 23.33], [8.99, 8.009, 16.253], [4.243, 2.285, 22.941], [6.967, 0.799, 19.671], [2.992, 5.782, 21.35], [0.283, 2.585, 18.652], [1.58, 4.034, 21.834], [2.997, 9.297, 21.352], [9.61, 6.633, 14.859], [5.724, 9.289, 21.56], [8.987, 2.115, 19.354], [1.866, 4.078, 19.779], [2.949, 4.037, 23.308], [9.5, 2.282, 22.951], [0.464, 5.783, 21.551], [6.985, 7.633, 19.74], [8.203, 7.536, 23.325], [6.834, 4.036, 21.85], [0.146, 4.033, 23.369], [7.335, 3.593, 19.292], [2.996, 2.284, 21.351], [0.191, 2.296, 15.73], [2.95, 7.538, 23.302], [2.712, 9.277, 17.373], [0.891, 3.958, 17.085], [7.262, 8.422, 14.921], [9.498, 5.782, 22.95], [4.145, 0.806, 19.105], [8.202, 4.035, 23.324], [8.252, 9.294, 21.369], [2.519, 2.17, 19.252], [0.15, 0.533, 23.372], [4.203, 7.368, 19.415], [6.838, 0.537, 21.854], [5.628, 1.035, 16.685], [5.723, 2.286, 21.561], [6.833, 7.537, 21.851], [4.846, 5.514, 17.782], [8.242, 9.845, 13.334], [2.532, 2.462, 17.242], [3.431, 5.322, 19.306], [9.05, 0.852, 12.294], [1.765, 1.08, 15.963], [3.34, 3.724, 13.792], [7.879, 9.797, 17.05], [8.239, 2.125, 17.444], [0.589, 7.182, 12.369], [8.967, 6.491, 10.925], [5.645, 9.236, 18.166], [7.588, 0.955, 14.779], [9.67, 4.744, 17.363], [6.823, 6.136, 14.544], [9.166, 0.848, 16.144], [4.284, 3.419, 19.27], [0.933, 6.31, 14.112], [5.884, 9.571, 16.015], [1.703, 8.037, 19.627], [1.738, 0.284, 19.682], [4.796, 4.971, 14.874], [2.404, 7.336, 15.233]]}, "run_times": ["melt and quench of 2 cells with the learned potential PET-MAD, 64 runs (166 atoms): 1,982 to 6,646 s each on 4 vCPUs (AMD EPYC, Intel Xeon).", "r²SCAN relaxation, 126 runs (166 atoms): 110 to 870 s each on 16 vCPUs (AMD EPYC, Intel Xeon).", "HSE06 single point, 4 runs (166 atoms): 451 to 991 s each on 16 vCPUs (AMD EPYC, Intel Xeon)."]}